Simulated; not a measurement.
{"formula": "NaSc(SeO3)2", "space_group": "Pnma", "property": "relaxed structure and ground state", "method": {"name": "r²SCAN+D4", "program": "dft", "in_general": "The crystal is relaxed with density functional theory in a plane-wave PAW code, using r²SCAN+D4, with spin. That is r²SCAN, a meta-GGA functional, with the D4 correction for dispersion forces. DFT starts from a learned potential's guess (PET-MAD or PET-OMat) where that lies near the starting structure, and from the starting structure too where the guess goes far. A few collinear magnetic orders are tried wherever a moment survives, and the relaxation keeps the starting symmetry unless such an order lowers it. All this is at 0 K, for perfectly ordered crystals, without zero-point energy, spin–orbit coupling or a Hubbard U. D4 adds an attraction between pairs of atoms, whose strength goes by their elements, their numbers of neighbours and their estimated charges, and a term for triples. For many elements the pairs' strength can change abruptly with the number of neighbours, which put steps of up to 40 meV per atom in the energies of their measured crystals as we scaled the cells. Such steps turned up with Be, Na, Mg, K, Ca, Cr, Mn, Fe, Co, Ni, Rb, Sr, Tc, Ru, Pd, In, Sn, Cs, Ba, Eu, Re, Os, Tl and Pb, though seldom with some of them. Smaller ones, of up to about 7 meV per atom, also turned up with some of the other elements, most often Mo and W."}, "notes": ["The dispersion term of r²SCAN+D4 can change abruptly with an atom's number of neighbours. As we scaled measured crystals' cells, this put steps of up to 18 meV per atom in the energies of some with Na. We didn't check this crystal or its elements' references for such a step. One could make its cell and energy wrong."], "structure": {"cell": {"a": 12.69, "b": 5.483, "c": 8.107}, "sites": [["Na", "4c", 0.1084, 0.25, 0.0116], ["Sc", "4c", 0.4021, 0.25, 0.2016], ["Se", "4c", 0.2075, 0.25, 0.4953], ["Se", "4c", 0.4276, 0.25, 0.7822], ["O", "4c", 0.3365, 0.25, 0.4393], ["O", "4c", 0.4768, 0.25, 0.976], ["O", "8d", 0.0055, 0.5127, 0.1959], ["O", "8d", 0.2099, 0.0077, 0.626]], "relaxed_in": "r²SCAN+D4", "starting_structure": "a measured one from the Crystallography Open Database", "before_relaxation": {"space_group": "Pnma", "cell": {"a": 12.807, "b": 5.465, "c": 8.141}, "sites": [["Na", "4c", 0.1139, 0.25, 0.0119], ["Sc", "4c", 0.4001, 0.25, 0.1999], ["Se", "4c", 0.2076, 0.25, 0.4948], ["Se", "4c", 0.4312, 0.25, 0.7818], ["O", "4c", 0.3338, 0.25, 0.4359], ["O", "4c", 0.4751, 0.25, 0.9762], ["O", "8d", 0.0029, 0.5123, 0.1993], ["O", "8d", 0.2102, 0.0089, 0.6233]]}}, "values": {"volume_Å3_per_atom": 14.1, "density_g_per_cm3": 3.79, "formation_energy_eV_per_atom": -1.899, "band_gap_eV": 4.3, "least_direct_gap_eV": 4.37, "magnetic_order": "none"}, "measured": ["Measured at 298 K: a = 12.807 Å, b = 5.465 Å and c = 8.141 Å (Song and Ok, Inorganic Chemistry, 2015; COD 4342919). The relaxed volume is 1.0% smaller. In the measured cell, the relaxed fractional coordinates put every atom within 0.07 Å of its measured place."], "notes_on_the_results": {"notes": ["Relaxed NaSc(SeO₃)₂: space group Pnma, 40 atoms in the primitive cell, 14.10 Å³ per atom, 3.79 g/cm³", "Neighbours: Na has 8 O at 2.45 to 2.89 Å. Sc has 6 O (1 at 2.06, 3 at 2.10 and 2 at 2.12 Å) [ScO₆ octahedron, angles 83 to 94°]. Se1 and Se2 have 3 O at 1.69 to 1.70 Å [SeO₃ trigonal pyramid]. O1 has 1 Se at 1.70 Å, 1 Sc at 2.10 Å (Se–O–Sc 129°) and 2 Na at 2.89 Å. O2 has 1 Se at 1.69 Å and 1 Sc at 2.06 Å (Se–O–Sc 131°). O3 has 1 Se at 1.70 Å, 1 Sc at 2.12 Å (Se–O–Sc 132°) and 2 Na at 2.45 and 2.57 Å. O4 has 1 Se at 1.70 Å, 1 Sc at 2.10 Å (Se–O–Sc 134°) and 1 Na at 2.86 Å. The shortest Na–Sc distance is 3.50 Å and Na–Na 3.89 Å.", "Formation energy: −1.899 eV per atom, from bcc Na (space group Im-3m), hcp Sc (space group P6_3/mmc, ferromagnetic in r²SCAN+D4, unlike the real metal; the moments lower it by about 40 meV per atom), trigonal Se (space group P3_121) and O₂ molecules.", "Magnetism: no moments survive from a start with parallel spins.", "Band gap (r²SCAN+D4): 4.30 eV, indirect, from Γ to the zone-boundary point k = (0, 0, 0.5). The least direct gap is 4.37 eV, at Γ. Here k is in the reciprocal axes of the conventional cell."]}, "run_times": {"this_calculation": ["The learned potential PET-MAD, first guess at the structure, which DFT may not use (40 atoms): 17 s on 4 vCPUs (AMD EPYC).", "r²SCAN+D4 single point, 2 runs (40 atoms): 13 s (105 k-points) and 15 s (24 k-points, spin-polarised) on 16 vCPUs (AMD EPYC).", "r²SCAN+D4 relaxation (40 atoms, 24 k-points, 6 steps): 17 s on 16 vCPUs (AMD EPYC).", "r²SCAN+D4 single point with band energies, 3 runs (40 atoms, 24 k-points): from 9 s (bands at 14 k-points) to 20 s (bands at 59 k-points) on 16 vCPUs (AMD EPYC), summing to 40 s.", "Together these used 24 vCPU-minutes."]}}